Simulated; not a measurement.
{"formula": "TlCdZrF7", "space_group": "Cmcm", "property": "phonon spectrum", "method": {"name": "harmonic phonons by finite displacements in r²SCAN", "program": "Our DFT code for the forces and phonopy 4.13 for the interpolation, with our own scripts for the force constants and sums", "known_error": "In our tests of r²SCAN, 11 of 136 crystals with a measured structure had an imaginary mode, and in 7 crystals whose lowest mode was at 20i to 73i cm⁻¹, VASP's lay within 9 cm⁻¹ of it."}, "notes": ["The force constants are from frozen waves at 6 distinct wavevectors, on a superlattice that is at least 13 Å across.", "The LO–TO splitting is from Born charges and ε∞ found by perturbation theory in our DFT code with r²SCAN.", "The optical frequencies at Γ are without the shift of the longitudinal modes.", "The zone's boundary is listed only where a wave doubles the cell.", "The dispersion's lines are in the reciprocal axes of the conventional cell, and run from Γ up to the wave that doubles the primitive cell. A point with * is interpolated, which is least sure for the lowest branches, and can make a real mode imaginary. At ζ = 0 the longitudinal modes have their shift for that direction.", "A negative frequency is an imaginary one.", "Wavevectors q are in the reciprocal axes of the conventional cell. After ≡ comes the shortest equivalent one.", "The vibrations are calculated without spin–orbit coupling, which can shift them with such heavy atoms.", "The remaining notes are on the crystal's structure and ground state.", "The gap of a halide in r²SCAN is typically 25 to 35% too narrow, by our tests.", "With spin–orbit coupling a gap in r²SCAN is usually too narrow, so it needn't be nearer the real one than the gap without."], "caution": "Some of these results are doubtful; see the notes after them.", "values": {"has_imaginary_modes": true, "most_imaginary_frequency_cm-1": -44, "most_imaginary_at": "q = (1/2, 1/2, 0)", "highest_frequency_cm-1": 593, "optical_frequencies_at_gamma_cm-1": [-43, -29, 4, 22, 33, 36, 36, 43, 48, 52, 57, 58, 63, 77, 88, 97, 97, 116, 125, 125, 136, 145, 151, 157, 161, 187, 188, 190, 194, 198, 217, 223, 228, 247, 291, 292, 297, 317, 321, 329, 332, 369, 373, 380, 380, 403, 406, 411, 418, 422, 446, 479, 497, 511, 541, 580, 590], "highest_longitudinal_frequency_at_gamma_cm-1": 592, "frequencies_at_zone_boundary_cm-1": {"q = (1/2, 1/2, 0)": [-44, -9, -4, 21, 29, 35, 39, 43, 46, 51, 55, 61, 63, 69, 70, 78, 81, 107, 107, 115, 116, 124, 145, 148, 151, 155, 164, 165, 176, 180, 187, 192, 193, 198, 205, 215, 262, 271, 290, 302, 312, 312, 327, 332, 351, 357, 392, 394, 417, 428, 433, 442, 452, 479, 485, 502, 502, 559, 578, 590], "q = (1, 0, 0) ≡ (0, 1, 0)": [-41, -22, -20, -12, 24, 28, 36, 37, 42, 50, 52, 62, 75, 79, 80, 82, 86, 95, 102, 114, 117, 122, 124, 128, 138, 140, 142, 156, 160, 171, 183, 189, 217, 218, 225, 231, 252, 266, 272, 274, 334, 340, 341, 346, 366, 375, 375, 399, 413, 418, 423, 423, 431, 488, 499, 505, 516, 547, 577, 593], "q = (0, 0, 1/2)": [-22, -22, 20, 20, 23, 23, 39, 39, 43, 43, 47, 47, 67, 67, 69, 69, 76, 76, 122, 122, 123, 123, 132, 132, 147, 147, 158, 158, 191, 191, 193, 193, 204, 204, 226, 226, 270, 270, 294, 294, 319, 319, 330, 330, 371, 371, 380, 380, 405, 405, 415, 415, 433, 433, 488, 488, 575, 575, 588, 588], "q = (1/2, 1/2, 1/2)": [-19, -19, 27, 27, 30, 30, 42, 42, 46, 46, 65, 65, 73, 73, 86, 86, 90, 90, 121, 121, 129, 129, 145, 145, 148, 148, 165, 165, 174, 174, 188, 188, 197, 197, 218, 218, 246, 246, 297, 297, 312, 312, 329, 329, 354, 354, 393, 393, 422, 422, 435, 435, 445, 445, 487, 487, 561, 561, 586, 586], "q = (1, 0, 1/2) ≡ (0, 1, 1/2)": [17, 17, 22, 22, 36, 36, 43, 43, 57, 57, 57, 57, 67, 67, 84, 84, 100, 100, 114, 114, 119, 119, 125, 125, 141, 141, 150, 150, 162, 162, 203, 203, 210, 210, 224, 224, 242, 242, 273, 273, 341, 341, 344, 344, 375, 375, 377, 377, 415, 415, 422, 422, 448, 448, 494, 494, 557, 557, 586, 586]}, "dispersion_cm-1": {"(ζ, 0, 0)": {"ζ = 0": [-43, -29, 0, 0, 0, 4, 22, 33, 36, 43, 47, 48, 52, 57, 58, 63, 77, 88, 97, 97, 125, 125, 136, 138, 148, 151, 157, 161, 187, 188, 190, 194, 198, 220, 223, 228, 247, 292, 297, 314, 317, 321, 329, 332, 369, 373, 381, 388, 406, 411, 418, 422, 446, 479, 497, 508, 511, 541, 580, 590], "ζ = 1/6*": [-43, -25, -1, 13, 16, 23, 31, 33, 42, 48, 52, 54, 57, 61, 62, 69, 74, 89, 94, 99, 119, 126, 132, 139, 153, 153, 156, 158, 187, 190, 191, 195, 201, 214, 220, 223, 250, 289, 297, 310, 316, 319, 327, 328, 361, 374, 386, 388, 407, 418, 421, 427, 443, 479, 498, 508, 510, 542, 580, 590], "ζ = 1/2*": [-41, -19, -6, 24, 30, 36, 37, 37, 47, 50, 55, 61, 64, 70, 79, 84, 94, 98, 101, 110, 114, 120, 139, 151, 152, 153, 162, 163, 180, 182, 185, 193, 193, 201, 204, 220, 260, 272, 291, 294, 310, 310, 328, 341, 343, 360, 392, 397, 417, 431, 432, 442, 447, 485, 501, 502, 504, 544, 578, 591], "ζ = 1": [-41, -22, -20, -12, 24, 28, 36, 37, 42, 50, 52, 62, 75, 79, 80, 82, 86, 95, 102, 114, 117, 122, 124, 128, 138, 140, 142, 156, 160, 171, 183, 189, 217, 218, 225, 231, 252, 266, 272, 274, 334, 340, 341, 346, 366, 375, 375, 399, 413, 418, 423, 423, 431, 488, 499, 505, 516, 547, 577, 593]}, "(0, ζ, 0)": {"ζ = 0": [-43, -29, 0, 0, 0, 4, 22, 33, 36, 36, 43, 52, 56, 57, 63, 73, 77, 88, 97, 97, 116, 125, 125, 145, 151, 152, 157, 161, 187, 190, 190, 194, 198, 217, 223, 228, 247, 291, 292, 297, 321, 329, 332, 342, 370, 373, 380, 381, 403, 406, 411, 421, 446, 479, 485, 497, 511, 570, 584, 590], "ζ = 1/12*": [-43, -28, 3, 5, 5, 10, 22, 33, 35, 36, 44, 51, 55, 59, 63, 73, 78, 88, 97, 97, 116, 124, 125, 145, 151, 152, 157, 161, 187, 190, 191, 193, 198, 217, 223, 228, 247, 290, 292, 297, 321, 329, 332, 342, 370, 373, 380, 380, 404, 406, 412, 422, 445, 478, 487, 497, 511, 569, 584, 590], "ζ = 1/2*": [-37, -14, -7, 8, 22, 25, 27, 37, 41, 47, 48, 51, 52, 74, 77, 81, 82, 83, 91, 100, 115, 122, 125, 144, 147, 148, 149, 159, 176, 180, 188, 190, 210, 217, 221, 227, 249, 279, 282, 285, 328, 334, 338, 347, 367, 377, 378, 379, 408, 412, 421, 425, 439, 475, 498, 504, 508, 562, 579, 592], "ζ = 1": [-41, -22, -20, -12, 24, 28, 36, 37, 42, 50, 52, 62, 75, 79, 80, 82, 86, 95, 102, 114, 117, 122, 124, 128, 138, 140, 142, 156, 160, 171, 183, 189, 217, 218, 225, 231, 252, 266, 272, 274, 334, 340, 341, 346, 366, 375, 375, 399, 413, 418, 423, 423, 431, 488, 499, 505, 516, 547, 577, 593]}, "(0, 0, ζ)": {"ζ = 0": [-43, -29, 0, 0, 0, 22, 32, 36, 36, 43, 44, 48, 53, 57, 58, 63, 77, 88, 97, 97, 116, 125, 125, 136, 145, 151, 161, 187, 188, 190, 194, 198, 203, 217, 223, 228, 263, 291, 292, 297, 317, 321, 329, 332, 369, 373, 380, 381, 403, 406, 411, 418, 422, 446, 479, 511, 541, 580, 590, 592], "ζ = 1/4*": [-38, -11, 12, 14, 22, 27, 35, 37, 42, 44, 46, 47, 54, 59, 66, 75, 84, 86, 88, 107, 118, 124, 128, 137, 146, 149, 152, 189, 190, 191, 193, 195, 196, 214, 224, 227, 262, 284, 292, 296, 317, 320, 329, 331, 370, 373, 380, 380, 404, 405, 412, 417, 425, 442, 481, 500, 555, 583, 587, 591], "ζ = 1/2": [-22, -22, 20, 20, 23, 23, 39, 39, 43, 43, 47, 47, 67, 67, 69, 69, 76, 76, 122, 122, 123, 123, 132, 132, 147, 147, 158, 158, 191, 191, 193, 193, 204, 204, 226, 226, 270, 270, 294, 294, 319, 319, 330, 330, 371, 371, 380, 380, 405, 405, 415, 415, 433, 433, 488, 488, 575, 575, 588, 588]}}, "density_of_states": {"bin_width_cm-1": 40, "percent_of_modes": [9, 13, 10, 10, 9, 6, 4, 5, 7, 5, 7, 3, 4, 2, 5], "percent_imaginary": 2.7}, "mean_frequency_cm-1": null, "zero_point_energy_meV_per_atom": null, "vibrational_entropy_J_per_K_mol_atoms": null, "isochoric_heat_capacity_J_per_K_mol_atoms": null}, "structure": {"cell": {"a": 6.835, "b": 11.073, "c": 8.512}, "sites": [["Tl", "4a", 0, 0, 0], ["Cd", "4c", 0, 0.3077, 0.25], ["Zr", "4c", 0, 0.693, 0.25], ["F", "4c", 0, 0.5094, 0.25], ["F", "8f", 0, 0.2962, 0.5132], ["F", "8g", 0.1774, 0.8493, 0.25], ["F", "8g", 0.2043, 0.1413, 0.25]], "relaxed_in": "r²SCAN", "starting_structure": "a calculated one from the Materials Project"}, "ground_state": {"method": "r²SCAN", "program": "our DFT code", "energy_above_hull_meV_per_atom": 2, "magnetic_order": "none"}, "notes_on_the_results": {"notes": ["There are imaginary modes at 5 of the 6 wavevectors that were calculated. The lowest calculated mode is 44i cm⁻¹ at q = (1/2, 1/2, 0). It has 95% of its kinetic energy on F. F moves furthest. So the crystal would distort at 0 K, unless zero-point motion prevents it. Heat can make such a structure stable, which harmonic phonons can't show.", "The sums over the modes don't count as values, since they need every mode to be real. With every imaginary mode, which is 2.7% of all, taken as a real one of the same size, the sums over the zone give a mean frequency of 227 cm⁻¹, a zero-point energy of 42.1 meV per atom, and at 298 K an entropy of 34.0 and a heat capacity of 21.8 J/(K·mol of atoms). The lowest gap in the spectrum runs from 232 to 240 cm⁻¹."]}, "run_times": {"this_property": ["Our DFT code, r²SCAN single point (20 atoms, 48 k-points): 18 s on 4 vCPUs (AMD EPYC).", "Our DFT code, r²SCAN single point, 89 runs: from 9 s (20 atoms, 48 k-points) to 38 s (40 atoms, 24 k-points) on 16 vCPUs (AMD EPYC), summing to 29 min.", "Our DFT code, r²SCAN DFPT permittivity and Born charges with their ground state (20 atoms, 36 k-points, further k-points of its own for the field's response): 15 s on 16 vCPUs (AMD EPYC).", "phonopy, phonon spectrum and thermal properties from given force constants (20 atoms): 4 s on 4 vCPUs (AMD EPYC).", "phonopy, phonon density of states from given force constants (20 atoms): 2 s on 4 vCPUs (AMD EPYC).", "phonopy, phonon dispersion from given force constants (20 atoms): 2 s on 4 vCPUs (AMD EPYC).", "Together these used 7.7 vCPU-hours."]}}